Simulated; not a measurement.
{"formula": "MgFeGe2O6", "space_group": "C2/c", "property": "lattice thermal conductivity", "of": {"temperature_K": 600}, "method": {"name": "the phonons' Boltzmann equation with three-phonon, four-phonon and isotope scattering but none by spins, and wave-like tunnelling between branches, on forces from r²SCAN+U", "program": "The DFT code, phono3py 4.13 and FourPhonon 1.3, with our own scripts for the force constants", "known_error": "In our test of r²SCAN near 300 K on 44 crystals that are bonded in three dimensions, it lay typically 13% above single crystals' measured values and 50% above polycrystals', and one in ten was off by a factor of 2. None of those was a metal or a magnet, or held hydrogen."}, "notes": ["The crystal is taken as perfectly ordered, and any mixing of its elements on one kind of site, as in a solid solution, would usually lower the conductivity, and greatly if their masses differ widely.", "The conductivity is a mean over directions, for the perfect lattice as it is at 0 K, whether or not that survives to this temperature.", "The force constants were fitted to the forces in 36 randomly displaced supercells, with Born charges found by perturbation theory with PBEsol+U, on the crystal as relaxed in that, with a U of 3.5 eV on Fe.", "The forces are those of the antiferromagnetic state that was calculated, at 0 K. Heat that the spins carry is left out, and so is their scattering of phonons. That scattering would lower the lattice's part, above all where the spins are disordered. In our test at 300 K, MnF₂, MnO and MnTe, and NiO and Fe₂O₃ with a U, came out at 0.7 to 1.4 times their measured conductivities, but Cr₂O₃ at 3.4 times.", "The strongest bonds set the cubic forces' share, which says little of a loosely held atom.", "The carriers' medians are weighted by the heat that each mode carries, and that of the free path needn't be the product of the other two. These medians follow whichever modes still carry the heat, so more scattering can raise them.", "Branches are counted from the lowest at each wavevector.", "The phonons' mesh has 350 wavevectors, and a listed mode's share of the heat is that of all its equivalent wavevectors together. The modes nearest Γ also stand for the longer waves that the mesh misses, so their shares, and those of the lowest frequencies, depend on the mesh.", "Tunnelling between branches is in the conductivity, and is left out of the shares of the heat and of the medians.", "The heat capacity and the diffusivity too are the vibrations' alone.", "Wavevectors q are in the reciprocal axes of the conventional cell.", "The remaining notes are on the crystal's structure and ground state.", "In our tests on oxides, the gap in r²SCAN with a U missed measured ones by 0.5 eV on average, and was about as often too wide as too narrow.", "r²SCAN+U can choose the wrong magnetic order, or give one to a crystal that really has none."], "values": {"conductivity_W_per_m_K": 5.1, "conductivity_by_axis_W_per_m_K": {"a": 4.5, "b": 4.2, "c": 6.3}, "principal_conductivities_W_per_m_K": [4.2, 4.4, 6.7], "isotopically_pure_conductivity_W_per_m_K": 5.1, "conductivity_in_100_nm_grains_W_per_m_K": 3.8, "conductivity_by_axis_within_one_100_nm_grain_W_per_m_K": {"a": 3.5, "b": 3.1, "c": 4.7}, "frequency_below_which_heat_is_carried_in_100_nm_grains_cm-1": {"50%": 84, "90%": 239}, "percent_of_heat_by_the_lowest_three_branches_in_100_nm_grains": 70, "lattice_thermal_diffusivity_mm2_per_s": 1.5, "isochoric_heat_capacity_MJ_per_m3_K": 3.39, "heat_carriers": {"median_free_path_nm": 31, "median_speed_km_per_s": 3.5, "median_lifetime_ps": 7.4, "percent_of_heat_capacity_that_carries_half_the_heat": 0.53}, "frequency_below_which_heat_is_carried_cm-1": {"50%": 70, "90%": 201}, "percent_of_heat_by_frequency_cm-1": {"0 to 50": 30, "50 to 100": 42, "100 to 150": 12, "150 to 200": 6, "200 to 250": 4, "250 to 300": 2, "over 300": 4}, "percent_of_heat_by_branch": {"1": 21, "2": 35, "3": 22, "4": 2, "5": 2, "6": 1, "7 to 60": 17}, "modes_that_carry_the_most_heat": [{"branch": 2, "at": "q = (0, 1/5, 0)", "equivalent_wavevectors": 2, "frequency_cm-1": 29, "speed_km_per_s": 4.0, "lifetime_ps": 61, "percent_of_heat": 3.8}, {"branch": 3, "at": "q = (1/5, 0, 0)", "equivalent_wavevectors": 2, "frequency_cm-1": 50, "speed_km_per_s": 7.0, "lifetime_ps": 18, "percent_of_heat": 3.3}, {"branch": 2, "at": "q = (0, 0, 1/7)", "equivalent_wavevectors": 2, "frequency_cm-1": 37, "speed_km_per_s": 3.9, "lifetime_ps": 39, "percent_of_heat": 3.2}, {"branch": 3, "at": "q = (0, 0, 1/7)", "equivalent_wavevectors": 2, "frequency_cm-1": 68, "speed_km_per_s": 7.1, "lifetime_ps": 10, "percent_of_heat": 2.8}, {"branch": 3, "at": "q = (0, 1/5, 1/7)", "equivalent_wavevectors": 4, "frequency_cm-1": 83, "speed_km_per_s": 6.6, "lifetime_ps": 7.7, "percent_of_heat": 2.7}, {"branch": 2, "at": "q = (1/5, 1/5, 0)", "equivalent_wavevectors": 4, "frequency_cm-1": 37, "speed_km_per_s": 3.6, "lifetime_ps": 25, "percent_of_heat": 2.3}, {"branch": 2, "at": "q = (0, 1/5, 1/7)", "equivalent_wavevectors": 4, "frequency_cm-1": 45, "speed_km_per_s": 3.7, "lifetime_ps": 20, "percent_of_heat": 2.2}, {"branch": 3, "at": "q = (0, 1/5, 0)", "equivalent_wavevectors": 2, "frequency_cm-1": 47, "speed_km_per_s": 6.2, "lifetime_ps": 14, "percent_of_heat": 2.1}], "heat_capacity_weighted_anharmonic_linewidth_percent_of_frequency": 3.2, "cubic_forces_at_classical_thermal_displacements_percent_of_harmonic": 22, "four_phonon_percent_of_heat_carrying_phonons_scattering": 7, "tunnelling_percent_of_conductivity": 13}, "structure": {"cell": {"a": 9.671, "b": 9.041, "c": 5.174, "beta": 99.8}, "sites": [["Mg", "4e", 0, 0.2294, 0.25], ["Fe", "4e", 0, 0.5913, 0.25], ["Ge", "8f", 0.198, 0.0941, 0.7886], ["O", "8f", 0.1147, 0.2391, 0.6151], ["O", "8f", 0.1194, 0.405, 0.141], ["O", "8f", 0.1395, 0.0696, 0.0997]], "relaxed_in": "r²SCAN+U (U = 2.5 eV on Fe)", "starting_structure": "a calculated one from the Materials Project"}, "ground_state": {"method": "r²SCAN+U", "program": "dft", "energy_above_hull_meV_per_atom": 9, "magnetic_order": "antiferromagnetic"}, "notes_on_the_results": {"notes": ["The direction of the lowest principal value lies along b.", "The conductivity would be 7% higher without four-phonon scattering, and unchanged in the relaxation-time approximation.", "Our own correction for the longest sound waves, which phono3py's mesh samples poorly, gives 15% of the conductivity.", "The grains' walls are taken to scatter every phonon. The conductivity in grains includes 0.66 W/(m K) of tunnelling, which was calculated again with the walls' scattering added to the modes' widths. The values by axis within one grain include tunnelling.", "Tunnelling isn't calculated again for the mean values without four-phonon scattering and with one isotope of each element, but is held at 0.66 W/(m K).", "By the fitted force constants, the lowest optical mode at Γ is 111 cm⁻¹, with 60% of its kinetic energy on Ge, 18% on O and 18% on Fe; and the lowest mode of the waves that double the cell, at q = (1/2, 1/2, 0), is 77 cm⁻¹, with 48% of its kinetic energy on Ge, 23% on Fe and 23% on O. A mode can be low because its atoms are heavy, so these shares needn't show which atom is held most loosely.", "A separate calculation of its harmonic spectrum, by frozen waves, found no imaginary mode at its own wavevectors."]}, "run_times": {"this_property": ["Drawing of randomly displaced supercells: 4 s on 4 vCPUs (AMD EPYC).", "r²SCAN+U single point, 40 runs (spin-polarised): from 96 s (160 atoms, 4 k-points) to 8.8 min (200 atoms, 4 k-points) on 16 vCPUs (AMD EPYC), summing to 2.3 h.", "PBEsol+U single point, 3 runs (40 atoms, spin-polarised): from 21 s (24 k-points) to 55 s (84 k-points) on 4 vCPUs, summing to 97 s.", "PBEsol+U search for the lowest filling of the orbitals (40 atoms, 6 k-points, spin-polarised, light settings): 1.8 min on 4 vCPUs (Intel Xeon).", "PBEsol+U relaxation (40 atoms, 24 k-points, spin-polarised, 6 steps): 8 s on one H100 GPU.", "PBEsol+U single point with band energies (40 atoms, 84 k-points, bands at 46 k-points, spin-polarised): 4 s on one H100 GPU.", "PBEsol+U single point with band energies (40 atoms, 84 k-points, bands at 11 k-points, spin-polarised): 82 s on 4 vCPUs (Intel Xeon 6975P-C).", "PBEsol+U DFPT permittivity and Born charges with their ground state (40 atoms, 54 k-points, 96-point k-mesh for the field's response in a reduced basis, spin-polarised): 12 min on 32 vCPUs (AMD EPYC).", "phono3py and FourPhonon, phonon Boltzmann transport with three-phonon scattering and randomly sampled four-phonon processes, after a fit of force constants to given forces (20 atoms, 350 three-phonon q-points): 5.9 min on 16 vCPUs (AMD EPYC).", "Together these used 45 vCPU-hours and 12 s of an H100."]}}